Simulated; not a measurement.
{"material": "rutile TiO₂ with 1 Al for Ti and 1 interstitial H in 8 formula units, in the lowest arrangement found, as a (110) film at +2% biaxial strain", "wanted": "its permittivity, soft modes and gap, as a capacitor's dielectric", "series": ["rutile TiO₂ with 1 Al for Ti in 8 formula units, made neutral, in the lowest arrangement found, as a (110) film at +2% biaxial strain: what makes it neutral changes", "rutile TiO₂ with 1 Al for Ti and 1 interstitial H in 8 formula units, in the lowest arrangement found, as a (110) film under biaxial strain: the strain changes", "rutile TiO₂ with 1 Al for Ti and 1 interstitial H in 8 formula units, in the lowest arrangement found, as a (hkl) film at +2% biaxial strain: the film's plane changes"], "method": "Plane-wave PAW DFT in VASP 6.6.1 (a patched build, r10), at 0 K and without spin, in a neutral periodic cell, Ti₇AlHO₁₆. It has a cutoff of 600 eV, mostly the GW potentials, a correction for Pulay stress, and 16 k-points, moved a quarter of a step off Γ. The learned potential PET-MAD relaxed all 5 distinct arrangements of the added and missing atoms, and the film keeps the stress-free cell's. It then searched for distortions from 33 shaken starts, and PBEsol relaxed its lowest 2 minima and went on from the lowest. The arrangements had two searches, of which the second and longer favoured symmetric ones, and replaced the first only if PBEsol put it 3 meV per formula unit lower. Each functional relaxed the atoms and the lattice itself, and went on downhill wherever a vibration at Γ was unstable, alone or with a strain, whose stiffness was taken from the learned potential. So only distortions with this cell's period were tried. The film is a bulk cell with no surfaces, which can stretch and shear out of its plane. Its strain is counted from the stress-free cell's lattice in the same functional, with the shear that its dopants' order gives it, and is positive in tension. Force constants are by central differences: along all 72 directions in PBEsol, and along the soft and polar ones (15 in r²SCAN+rVV10 and 13 in the LDA) in the others, with PBEsol's between the rest. Optical permittivities and Born charges are by perturbation theory, which VASP doesn't have for meta-GGAs. So each permittivity that is labelled r²SCAN+rVV10 has that functional's structure and forces, but PBEsol's optical part and Born charges on that structure. For fields of 1 MV/cm, the atoms are relaxed at fixed strain under the field's forces on their zero-field Born charges, with the symmetry that the field leaves. Gaps are on a finer mesh through Γ. A hybrid's is for the r²SCAN+rVV10 structure, as PBEsol's gap there plus the hybrid's change from it on a coarse mesh. The dielectric-dependent hybrid is PBE0 with its share of exact exchange set to 1 over PBEsol's mean optical permittivity there.", "definitions": "Permittivities are relative and at fixed strain, for one domain with classical ions at 0 K, and have no part from moving walls, hopping defects or carriers. a, b and c are the conventional axes of the ideal rutile structure, as this cell deforms them. Where it shears them, values along a, b and c are along the three perpendicular directions that lie nearest to them. A mean is a third of the trace. A numerical range is for every force constant being 0.1 eV/Å² stiffer or softer, and a permittivity is given as over a value where a direction that carries a dipole is too flat to resolve. The permittivity between two fields is the change in electric displacement over the change in field, each applied to the relaxed cell. An axis's soft mode is the lowest transverse vibration that gives at least a tenth of the ions' permittivity along it, or else the one that gives most. Where several give about a tenth, a slight change in the forces can change which that is. Even with no strain, a film's plane can split equal vibrations, and so their share. A negative frequency is an imaginary one. A polar distortion is one that allows a polarisation which the ions on their ideal sites wouldn't, and may be only a dopant's off-centring. Shifts are from the nearest ideal sites, less the anions' mean shift. Their polarisation has no part from the electrons, and includes that of the atoms that move around a dopant or vacancy, which isn't ferroelectricity. Space groups hold within 0.012 Å, and coordinations are Hoppe's effective ones. A cell's framework is the bonds of the cations on Ti's sites, up to 1.3 times each one's mean length. The cell counts as its phase while it keeps most of the ideal framework's bonds, gains few others, and keeps roughly its shape, so it may be tilted, distorted, or rebuilt around a dopant.", "known_errors": ["Against measurements, where the first method is judged by marks that were set beforehand. In these checks alone, a cell with any polar distortion counts as having a 1/ε of 0, since none of the measured crystals is ferroelectric.", "1/ε of rutile, anatase, SnO₂ and GeO₂ at room temperature, in r²SCAN+rVV10, PBEsol and the LDA: 7 values are off by a mean 27%, 31% and 21%, or with signs −23%, −31% and −19% (mark 20%). That misses.", "1/ε of rutile, titanates and BaZrO₃ under 50 K, in r²SCAN+rVV10, PBEsol and the LDA: 6 values are off by a mean 32%, 49% and 31%, or with signs −27%, −49% and −2.7% (mark 20%). That misses.", "1/ε between undoped oxides or their axes, in r²SCAN+rVV10, PBEsol and the LDA: 20 changes are off by 23%, 24% and 26% of their mean size (mark 50%); the sign is right in 20, 20 and 20 of 20 (mark 80%). That passes. Scored again afterwards, with each polar cell's own permittivity: 20 changes are off by 24%, 26% and 26% of their mean size; the sign is right in 20, 19 and 20 of 20.", "1/ε with doping or alloying, in rutile, perovskites and MgO, where Al in rutile has only a sign, in r²SCAN+rVV10, PBEsol and the LDA: 7 changes are off by 132%, 122% and 136% of their mean size (mark 50%); the sign is right in 8, 5 and 7 of 10 (mark 80%). That misses. Scored again afterwards, with each polar cell's own permittivity: 7 changes are off by 62%, 72% and 63% of their mean size; the sign is right in 8, 6 and 7 of 10.", "Anatase's soft mode under strain, with no measurement on strained rutile, in r²SCAN+rVV10, PBEsol and the LDA: 3 changes are off by 113%, 121% and 62% of their mean size (mark 50%); the sign is right in 3, 3 and 3 of 3 (mark 100%). That misses.", "SrTiO₃'s permittivity between ±1 MV/cm at room temperature, from a fit that is probably extrapolated, and which of two directions in rutile a field lowers more, in r²SCAN+rVV10, PBEsol and the LDA: 1 value is off by 39%, 54% and 17%, or with signs 39%, 54% and 17% (mark 30%); the sign is right in 1, 1 and 1 of 1 (mark 100%). That misses.", "Undoped oxides' soft modes at room temperature, in r²SCAN+rVV10, PBEsol and the LDA: 11 values are off by a mean 17%, 27% and 15%, or with signs −14%, −27% and −9% (mark 15%). That misses.", "Lattice constants from rutile to RuO₂, IrO₂ and SnO₂, in r²SCAN+rVV10, PBEsol and the LDA: 6 changes are off by 10%, 17% and 16% of their mean size (mark 20%); the sign is right in 6, 6 and 6 of 6 (mark 100%). That passes.", "Undoped oxides' lattice constants at room temperature, in r²SCAN+rVV10, PBEsol and the LDA: 12 values are off by a mean 0.2%, 0.3% and 1.2%, or with signs −0.2%, −0.3% and −1.2% (mark 0.5%). That passes.", "Undoped oxides' optical permittivity, which for the first method is PBEsol's on its structure, in r²SCAN+rVV10, PBEsol and the LDA: 7 values are off by a mean 15%, 16% and 15%, or with signs 15%, 16% and 15% (mark 10%). That misses.", "Undoped oxides' gaps, mostly optical ones, in HSE06, the dielectric-dependent hybrid, r²SCAN+rVV10, PBEsol and the LDA: 18 values are off by a mean 8%, 6%, 29%, 42% and 40%, or with signs −2.6%, 3.0%, −29%, −42% and −40% (mark 10%); 11 changes are off by 38%, 20%, 38%, 48% and 43% of their mean size (mark 50%); the sign is right in 10, 11, 10, 9 and 10 of 11 (mark 80%). That passes.", "Undoped rutile TiO₂ is much too soft here. Its permittivity in r²SCAN+rVV10 is about 270 along a and 440 along c, against a measured 90 and 167 at room temperature, and 115 and 251 at 4 K (Samara and Peercy). So it probably turns polar too readily with strain or dopants. In PBEsol even the stress-free crystal distorts, by its vibration at (½, ½, ¼), which the real one doesn't.", "A ferroelectric cell's permittivity is that of one frozen domain. So a dopant or strain that makes it more polar can lower it here, and yet raise it at room temperature, by bringing the Curie point nearer. No such permittivity has a check against measurements.", "A finer k-mesh moved a soft mode's force constant by up to 0.1 eV/Å² in rutile, anatase and SrTiO₃, which is about 3% of a permittivity of 100, and 30% of one of 1,000. Equivalent axes can differ by as much. Four cases were repeated whole on finer meshes, which moved their gaps by under 1%.", "In the first 63 repeats in Quantum ESPRESSO, with other potentials, PBEsol's 1/ε differed by a median 3%. Soft crystals differed more: KTaO₃'s permittivity was about 330 here and 2,500 there, and BaO's 109 and 75.", "A doped cell is one arrangement, and not an average over them. So the arrangement, and the cell's shape, can decide the sign of a change, and of a trend with the share.", "The learned potential slightly favours polar forms. Of the first 135 cells that were searched again from another seed, two ended lower, by 1 and 4 meV per formula unit. "], "doubts": ["Some of these results are doubtful; see the notes after them."], "static_permittivity_normal_to_the_film": {"r²SCAN+rVV10": 104, "PBEsol": 104, "LDA": 81.2}, "static_permittivity_along_a_b_c": {"r²SCAN+rVV10": [116, 113, 493], "PBEsol": [105, 95.0, 207], "LDA": [93.7, 87.9, 309]}, "mean_static_permittivity": {"r²SCAN+rVV10": 241, "PBEsol": 136, "LDA": 163}, "principal_static_permittivities": {"r²SCAN+rVV10": [80.9, 105, 540], "PBEsol": [70.6, 104, 232], "LDA": [77.2, 84.7, 328]}, "optical_permittivity_along_a_b_c": {"PBEsol on the r²SCAN+rVV10 structure": [6.34, 6.29, 7.37], "PBEsol": [6.29, 6.24, 7.23], "LDA": [6.43, 6.38, 7.43]}, "normal to the film": {"static_permittivity's_numerical_range": {"r²SCAN+rVV10": [97.5, 112], "PBEsol": [97.3, 113], "LDA": [78.0, 84.9]}, "permittivity_between_fields_of_±1_MV_per_cm": {"r²SCAN+rVV10": 91.3, "PBEsol": 94.4, "LDA": 78.7}, "polarisation_gained_in_each_field_uC_per_cm2": {"r²SCAN+rVV10": [7.66, 8.34], "PBEsol": [7.35, 9.19], "LDA": [6.4, 7.35]}, "energy_stored_in_each_field_J_per_cm3": {"r²SCAN+rVV10": [3.54, 3.94], "PBEsol": [3.38, 4.38], "LDA": [3.06, 3.66]}}, "soft_mode_along_a_b_c_per_cm": {"r²SCAN+rVV10": [47, 47, 47], "PBEsol": [65, 77, 65], "LDA": [63, 74, 63]}, "its_share_of_the_ions'_permittivity": {"r²SCAN+rVV10": [0.24, 0.24, 0.89], "PBEsol": [0.38, 0.41, 0.11], "LDA": [0.12, 0.12, 0.86]}, "the_cell's_lowest_and_highest_optical_vibration_per_cm": {"PBEsol": [65, 3263]}, "gap_eV": {"r²SCAN+rVV10": 2.54, "PBEsol": 2.21, "LDA": 2.17, "HSE06": 3.73, "dielectric-dependent hybrid": 3.53}, "dielectric-dependent_hybrid's_share_of_exact_exchange": 0.15, "space_group": {"r²SCAN+rVV10": "P1, whose arrangement is itself polar", "PBEsol": "P1, whose arrangement is itself polar", "LDA": "P1, whose arrangement is itself polar"}, "a_b_c_A": {"r²SCAN+rVV10": [4.641, 4.554, 3.001], "PBEsol": [4.652, 4.557, 2.994], "LDA": [4.617, 4.506, 2.972]}, "angles_deg": {"r²SCAN+rVV10": [89.9, 90.0, 91.0], "PBEsol": [89.9, 90.0, 91.0], "LDA": [89.9, 90.0, 91.1]}, "volume_per_formula_unit_A3": {"r²SCAN+rVV10": 31.72, "PBEsol": 31.73, "LDA": 30.91}, "mean_polar_shift_of_Ti_along_a_b_c_A": {"r²SCAN+rVV10": [0.044, -0.045, -0.074], "PBEsol": [0.044, -0.039, -0.106], "LDA": [0.042, -0.039, -0.08]}, "polarisation_of_the_ions'_shifts_by_formal_charges_uC_per_cm2": {"r²SCAN+rVV10": 15.6, "PBEsol": 20.1, "LDA": 16.1}, "as_a_film": {"normal_along_a_b_c": [0.7, 0.71, 0.0], "mean_stress_in_the_plane_GPa": {"r²SCAN+rVV10": 8.2, "PBEsol": 7.2, "LDA": 8.5}, "energy_over_the_stress-free_cell_meV_per_formula_unit": {"r²SCAN+rVV10": 34.8, "PBEsol": 30.1, "LDA": 35.4}}, "what_explains_them_in_r²SCAN+rVV10": {"by_element": {"Al": {"mean_bond_A": 1.935, "shortest_bond_A": 1.898, "coordination": 5.9, "largest_shift_A": 0.04, "mean_PBEsol_born_charge_along_a_b_c_e": [3.56, 3.59, 3.91]}, "Ti": {"mean_bond_A": 1.951, "shortest_bond_A": 1.828, "coordination": 5.5, "largest_shift_A": 0.24, "mean_PBEsol_born_charge_along_a_b_c_e": [5.68, 5.59, 6.78]}, "O": {"largest_shift_A": 0.23, "mean_PBEsol_born_charge_along_a_b_c_e": [-2.74, -2.71, -3.24]}, "H": {"mean_bond_A": 0.98, "shortest_bond_A": 0.98, "coordination": 1.0, "largest_shift_A": 0.22, "mean_PBEsol_born_charge_along_a_b_c_e": [0.59, 0.66, 0.5]}}, "framework's_bonds": {"ideal": 48, "lost": 0, "new": 0}, "valence_edge": {"over_the_mean_potential_at_the_oxygen_cores_eV": 122.67, "elements'_shares": {"O": 0.98}}, "conduction_edge": {"over_the_mean_potential_at_the_oxygen_cores_eV": 125.2, "elements'_shares": {"Ti": 0.95, "O": 0.05}}}, "changes": {"from": "rutile TiO₂ with 1 Al for Ti and 1 interstitial H in 8 formula units, in the lowest arrangement found, as a (110) film at 0% biaxial strain", "1000 over the static permittivity normal to the film": {"r²SCAN+rVV10": -1.4, "PBEsol": -0.8, "LDA": 5.8, "methods_agree_on_the_sign": "no"}, "1000 over the mean static permittivity": {"r²SCAN+rVV10": -6.1, "PBEsol": -0.9, "LDA": -2.3, "methods_agree_on_the_sign": "yes"}, "the permittivity between fields of ±1 MV/cm normal to the film": {"r²SCAN+rVV10": -45.7, "PBEsol": -56.6, "LDA": -38.3, "methods_agree_on_the_sign": "yes"}, "the gap, in eV": {"r²SCAN+rVV10": 0.03, "PBEsol": 0.06, "LDA": 0.02, "HSE06": 0.01, "dielectric-dependent hybrid": 0.04, "methods_agree_on_the_sign": "too close to tell"}}, "r²SCAN+rVV10_structure": {"cell_A": [[4.585, 4.529, 0.001], [4.698, -4.579, -0.004], [-4.643, 0.018, -6.001]], "fractional_positions": {"Al": "0.3683 0.8700 0.7426", "Ti": "0.1337 0.6576 0.2659; 0.8855 0.4027 0.7632; 0.2454 0.2713 0.5110; 0.6175 0.1233 0.2674; 0.0289 0.0259 0.0051; 0.7511 0.7632 0.5045; 0.4988 0.4713 0.0000", "O": "0.3826 0.1752 0.7516; 0.3616 0.5676 0.7427; 0.0564 0.7603 0.5026; 0.4459 0.7480 0.5039; 0.1176 0.3204 0.2481; 0.1302 0.9294 0.2433; 0.1947 0.4933 0.0009; 0.8692 0.0705 0.7505; 0.8843 0.6776 0.7465; 0.5529 0.2545 0.5010; 0.9401 0.2400 0.4965; 0.6309 0.4205 0.2452; 0.3097 0.0028 0.9913; 0.6916 0.9579 0.9838; 0.6173 0.8190 0.2505; 0.8006 0.5179 0.9980", "H": "0.7133 0.8098 0.9840"}}, "notes_on_the_results": {"doubts": ["In r²SCAN+rVV10, PBEsol and the LDA the cell is polar, so its permittivity may be a frozen ferroelectric's, and far from that at room temperature."]}, "run_times": ["a search with the learned potential PET-MAD, 2 runs (25 atoms): 126 to 136 s each on 16 vCPUs (AMD EPYC).", "a search with the learned potential PET-MAD (25 atoms): 141 s on 32 vCPUs (AMD EPYC).", "PBEsol relaxation in VASP, 9 runs (25 atoms): 234 to 1,174 s each on 16 vCPUs (AMD EPYC, Intel Xeon).", "PBEsol forces on displaced atoms in VASP, 24 runs (25 atoms): 698 to 1,183 s each on 16 vCPUs (AMD EPYC, Intel Xeon).", "r²SCAN+rVV10 relaxation in VASP, 2 runs (25 atoms): 1,135 to 1,165 s each on 16 vCPUs (AMD EPYC).", "PBEsol permittivity and Born charges by perturbation theory in VASP, 3 runs (25 atoms): 876 to 1,059 s each on 16 vCPUs (AMD EPYC, Intel Xeon).", "r²SCAN+rVV10 forces on displaced atoms in VASP, 17 runs (25 atoms): 609 to 1,084 s each on 16 vCPUs (AMD EPYC, Intel Xeon).", "r²SCAN+rVV10 relaxation under constant forces in VASP, 4 runs (25 atoms): 710 to 1,479 s each on 16 vCPUs (AMD EPYC, Intel Xeon).", "r²SCAN+rVV10 levels on a fine mesh in VASP (25 atoms): 490 s on 16 vCPUs (AMD EPYC).", "PBEsol relaxation under constant forces in VASP, 2 runs (25 atoms): 441 to 607 s each on 16 vCPUs (AMD EPYC).", "PBEsol levels on a fine mesh in VASP, 3 runs (25 atoms): 139 to 350 s each on 16 vCPUs (AMD EPYC, Intel Xeon).", "LDA relaxation in VASP, 2 runs (25 atoms): 273 to 602 s each on 16 vCPUs (AMD EPYC).", "LDA forces on displaced atoms in VASP, 7 runs (25 atoms): 285 to 692 s each on 16 vCPUs (AMD EPYC, Intel Xeon).", "LDA permittivity and Born charges by perturbation theory in VASP (25 atoms): 830 s on 16 vCPUs (AMD EPYC).", "LDA relaxation under constant forces in VASP, 2 runs (25 atoms): 337 to 416 s each on 16 vCPUs (AMD EPYC).", "LDA levels on a fine mesh in VASP (25 atoms): 333 s on 16 vCPUs (AMD EPYC).", "HSE06 single point in VASP, 2 runs (25 atoms): 491 to 753 s each on 32 vCPUs (AMD EPYC, Intel Xeon).", "dielectric-dependent hybrid single point in VASP (25 atoms): 444 s on 32 vCPUs (Intel Xeon)."]}